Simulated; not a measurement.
{"formula": "AlAs", "space_group": "F-43m", "property": "a dopant's or impurity's charge states, levels and formation energy", "of": {"defect": "Si on As's site"}, "series": ["Guests on As's site in AlAs (F-43m)", "Si on As's site in different crystals"], "results": {"r²SCAN": {"method": {"name": "r²SCAN supercell at one k-point, searched from several starting structures in PBEsol, corrected for its size, and set against HSE06's band edges, with the energies of the states that are stable or nearly so from a larger supercell of 128 atoms", "program": "VASP 6.6.1 for the supercells and the alignment of the band edges, and our DFT code for the host's permittivities, gap in HSE06 and competing phases, with our own scripts for the search, the relaxations and the size correction", "known_error": "As it's run here, 23 levels of single acceptors were 0.20 eV from measured ones on average, or 48% of their mean depth, and mostly too deep. It gave no value for 1 more, which may be the harder ones. The tests of the method as it's run here weren't blind: the calculation, and our rules for which values count, were refined after results on those cases had been seen, though nothing was fitted to them. With earlier builds and no larger supercell, a blind test missed our pass mark on 15 acceptors, whose depths were 0.20 eV from measured ones on average (75% of the mean depth), and mostly too large. Localised holes have come out as much as 0.8 eV too deep, which for Zn in Ga₂O₃ was 108% of the measured depth. Formation energies were checked only for 8 interstitial 3d metals in Si, and were 0.43 eV (16%) from measured ones on average, and mostly too low.", "formation_energies": "They are VASP's, all lowered by 0.01 eV, which is our DFT code's difference from it on single points at a charge of −1, each with its own elements. That is because VASP's PAW files here are lighter."}, "values": {"host_band_gap_in_HSE06_eV": 2.09, "stable_charges": [0, -1], "further_charges_may_be_stable": true, "transition_levels": [{"charges": "0/-1", "rests_on": "the carrier's orbital in the distorted cell without it, which avoids self-interaction", "above_valence_band_eV": 0.57, "below_conduction_band_eV": 1.52}], "formation_energy_with_fermi_level_at_valence_band_top_eV": {"+1": 1.47, "0": 1.29, "-1": 1.86}, "formation_energy_with_fermi_level_in_mid_gap_eV": 0.82, "growth_for_these_energies": {"favours_the_defect": "most", "chemical_potentials_from_elements_at_0_K_eV": {"Si": 0.0, "As": -1.25}, "in_equilibrium_with": ["elemental Al", "elemental Si"]}, "unpaired_electrons": {"0": 1, "-1": 0}}, "bader_charges": {"method": "Bader's partition of r²SCAN's density in our DFT code, on VASP's structures and spins, in units of e. They are usually much smaller than formal charges.", "by_the_cell's_charge": {"−1": {"guest": -2.44, "atom_that_it_replaces": -2.11, "nearest_neighbours": [{"element": "Al", "count": 4, "mean_charge": 2.05, "in_the_perfect_crystal": 2.11}]}}}, "second_code": {"method": "Our DFT code repeated the stable states in r²SCAN as single points on VASP's structures and spins, with its own PAW files and its own energies of the elements. It then searched each for a lower electronic state, with the spin free and the atoms held. The structures, the band edges, any change in a larger supercell and any hydrogen-like estimate are taken from the first calculation, so those aren't checked. For a localised carrier only the closed shell at its structure was repeated, since its energy is taken from that.", "levels_above_valence_band": {"(0/−1)": {"VASP_eV": 0.57, "dft_eV": 0.57, "difference_as_percent_of_the_gap": -0.1}}, "formation_energy_from_the_elements_in_mid_gap": {"VASP_eV": 2.07, "dft_eV": 2.07, "difference_as_percent": -0.2}, "search_by_charge": {"−1": "It found no state more than 0.05 eV lower."}}}, "HSE06": {"method": {"name": "HSE06 supercell at one k-point, with the atoms relaxed from where r²SCAN left them after a search in PBEsol, and corrected for its size, with r²SCAN's changes of energy in a larger supercell of 128 atoms", "program": "Our DFT code, after the semilocal runs in VASP 6.6.1, with our own scripts for the search, the relaxations and the size correction", "known_error": "As it's run here, 22 levels of single acceptors were 0.12 eV from measured ones on average, or 29% of their mean depth. It gave no value for 2 more, which may be the harder ones. The tests of the method as it's run here weren't blind: the calculation, and our rules for which values count, were refined after results on those cases had been seen, though nothing was fitted to them. It usually binds a localised hole less deeply than the study in r²SCAN does."}, "values": {"host_band_gap_eV": 2.09, "stable_charges": [0, -1], "further_charges_may_be_stable": true, "transition_levels": [{"charges": "0/-1", "above_valence_band_eV": 0.69, "below_conduction_band_eV": 1.4}], "capture_of_a_carrier": {"charge_before": 0, "captures": "electron", "zero_phonon_line_eV": 1.4, "relaxation_energy_eV": 0.29, "mean_phonon_energy_meV": 42, "huang_rhys_factor": 6.9, "classical_barrier_to_nonradiative_capture_eV": 1.06, "emission_peak_if_radiative_eV": 1.11, "emission_width_at_300_K_eV": 0.32}}}, "DD-RSH-CAM": {"method": {"name": "DD-RSH-CAM supercell at one k-point, with the atoms relaxed from where r²SCAN left them after a search in PBEsol, and corrected for its size, with r²SCAN's changes of energy in a larger supercell of 128 atoms", "program": "Our DFT code, after the semilocal runs in VASP 6.6.1, with our own scripts for the search, the relaxations and the size correction", "known_error": "As it's run here, 20 levels of single acceptors were 0.53 eV from measured ones on average, or 122% of their mean depth, and mostly too deep. We count that as a miss. It gave no value for 4 more, which may be the harder ones. The tests of the method as it's run here weren't blind: the calculation, and our rules for which values count, were refined after results on those cases had been seen, though nothing was fitted to them. Localised holes have come out over 1 eV too deep, which for Li in MgO is over 150% of the measured depth."}, "values": {"host_band_gap_eV": 2.23, "stable_charges": [0, -1], "further_charges_may_be_stable": true, "transition_levels": [{"charges": "0/-1", "above_valence_band_eV": 0.79, "below_conduction_band_eV": 1.44}], "capture_of_a_carrier": {"charge_before": 0, "captures": "electron", "zero_phonon_line_eV": 1.44, "relaxation_energy_eV": 0.28, "mean_phonon_energy_meV": 43, "huang_rhys_factor": 6.6, "classical_barrier_to_nonradiative_capture_eV": 1.21, "emission_peak_if_radiative_eV": 1.16, "emission_width_at_300_K_eV": 0.31}}}}, "agreement": "The functionals r²SCAN, HSE06 and DD-RSH-CAM agree that this defect can turn negative (an acceptor level), and that it is stable at a charge of 0 and −1. A level counts here however deep it is, and needn't dope the crystal. Further charges may be stable in each. The one level that can be compared is (0/−1): r²SCAN, HSE06 and DD-RSH-CAM put it 27%, 33% and 35% of the way up their gaps, and differ by 8% of the gap. These results aren't independent: the hybrids start from r²SCAN's structures and spins, or from each other's, and try no other charge, and r²SCAN takes HSE06's band edges.", "formation_energy_from_the_elements_in_mid_gap": {"about": "The guest comes from its element at 0 K, and any atom that it replaces returns to its own, so no compound limits their chemical potentials. The Fermi level is in the middle of HSE06's gap, and each method has its own lowest charge there. The elements have r²SCAN's structures and magnetic orders in each method, but for weak moments and moves worth under 0.05 eV, and any change that r²SCAN found in a larger supercell is added in each. Unless it's noted otherwise, the r²SCAN and rev-vdW-DF2 values are VASP's, shifted by our DFT code's difference from it on single points in r²SCAN. The HSE06 value comes from the same code and supercells as its levels, with no dispersion forces. The rev-vdW-DF2 value comes from single points in VASP on r²SCAN's structures and spins, at each charge within 0.5 eV of the lowest in r²SCAN. HSE06's and rev-vdW-DF2's formation energies haven't been checked against measurements.", "r²SCAN": {"program": "VASP, shifted towards our DFT code", "charge": -1, "energy_eV": 2.07}, "HSE06": {"program": "our DFT code", "charge": -1, "energy_eV": 2.01, "by_charge_with_fermi_level_at_valence_band_top_eV": {"0": 2.37, "−1": 3.06}}, "rev-vdW-DF2": {"program": "VASP, shifted towards our DFT code", "charge": -1, "energy_eV": 1.79}, "agreement": {"on_the_sign": "they agree", "spread_eV": 0.28, "spread_as_percent_of_the_mean_size": 14}}, "explaining_quantities": {"about": "These are for the first supercell, and the charges that came out stable, except those whose energy is only an estimate. Each functional relaxes from the last one's structure, and stops once it's predicted to gain under 8 meV more (16 in r²SCAN, after its first step), so distances may be a few hundredths of an Å off its own minimum, or still the last one's. One k-point can split bonds that should be equal, by as much as 6% for a soft centre in a narrow gap, and so a splitting of that size doesn't show a real distortion. A guest's move off its site may be false too. Orbitals are Kohn–Sham ones at the supercell's one k-point, which misses the band edges, and count from that functional's own valence-band top with no correction for the cell's charge, so they aren't transition levels. The nearest atoms needn't all be bonded.", "host_band_edges_on_r²SCAN's_structure_with_the_mean_potentials_aligned": {"r²SCAN": {"valence_band_top_eV": 0.0, "conduction_band_bottom_eV": 1.81}, "HSE06": {"valence_band_top_eV": -0.24, "conduction_band_bottom_eV": 1.85}}, "host_static_permittivity_in_r²SCAN_principal_values": [10.2, 10.2, 10.2], "r²SCAN": {"moments_and_shares": "within VASP's atomic spheres", "nearest_atoms_of_the_replaced_atom_Å": {"Al": [2.46, 2.46, 2.46, 2.46]}, "by_charge": {"0": {"nearest_atoms_Å": {"Al": [2.51, 2.56, 2.57, 2.58]}, "guest_off_its_site_Å": 0.03, "largest_move_of_a_host_atom_Å": 0.14, "percent_of_the_trapped_carrier_on_the_guest": 31}, "-1": {"no_atom_moved_in_this_functional": true, "nearest_atoms_Å": {"Al": [2.39, 2.39, 2.39, 2.39]}, "guest_off_its_site_Å": 0.02, "largest_move_of_a_host_atom_Å": 0.08, "the_cell's_moment_μB": 0, "highest_filled_orbital": {"eV": 0.18, "percent_on_the_guest": 16}, "lowest_empty_orbital": {"eV": 2.39, "percent_on_the_guest": 0}}}}, "HSE06": {"moments_and_shares": "Hirshfeld's and Voronoi's, in our DFT code", "nearest_atoms_of_the_replaced_atom_Å": {"Al": [2.46, 2.46, 2.46, 2.46]}, "by_charge": {"0": {"nearest_atoms_Å": {"Al": [2.42, 2.42, 2.49, 2.49]}, "guest_off_its_site_Å": 0.06, "largest_move_of_a_host_atom_Å": 0.08, "the_cell's_moment_μB": 1, "moment_on_the_guest_μB": 0.3, "highest_filled_orbital": {"eV": -0.04, "percent_on_the_guest": 8}, "lowest_empty_orbital": {"eV": 0.7, "percent_on_the_guest": 27}}, "-1": {"no_atom_moved_in_this_functional": true, "nearest_atoms_Å": {"Al": [2.39, 2.39, 2.39, 2.39]}, "guest_off_its_site_Å": 0.02, "largest_move_of_a_host_atom_Å": 0.08, "the_cell's_moment_μB": 0, "highest_filled_orbital": {"eV": 0.12, "percent_on_the_guest": 16}, "lowest_empty_orbital": {"eV": 2.69, "percent_on_the_guest": 1}}}}, "DD-RSH-CAM": {"moments_and_shares": "Hirshfeld's and Voronoi's, in our DFT code", "nearest_atoms_of_the_replaced_atom_Å": {"Al": [2.46, 2.46, 2.46, 2.46]}, "by_charge": {"0": {"nearest_atoms_Å": {"Al": [2.42, 2.42, 2.49, 2.49]}, "guest_off_its_site_Å": 0.06, "largest_move_of_a_host_atom_Å": 0.08, "the_cell's_moment_μB": 1, "moment_on_the_guest_μB": 0.29, "highest_filled_orbital": {"eV": -0.04, "percent_on_the_guest": 8}, "lowest_empty_orbital": {"eV": 0.87, "percent_on_the_guest": 26}}, "-1": {"no_atom_moved_in_this_functional": true, "nearest_atoms_Å": {"Al": [2.39, 2.39, 2.39, 2.39]}, "guest_off_its_site_Å": 0.02, "largest_move_of_a_host_atom_Å": 0.08, "the_cell's_moment_μB": 0, "highest_filled_orbital": {"eV": 0.13, "percent_on_the_guest": 16}, "lowest_empty_orbital": {"eV": 2.83, "percent_on_the_guest": 1}}}}}, "structure": {"host": {"relaxed_in": "r²SCAN", "relaxed_by": "our DFT code", "cell": {"a": 5.679}, "sites": [["Al", "4a", 0, 0, 0], ["As", "4c", 0.25, 0.25, 0.25]], "starting_structure": "a measured one from the Crystallography Open Database"}, "defect_in_r²SCAN": {"supercell_vectors_Å": [[-8.518, 0.0, 8.518], [0.0, 8.518, 8.518], [-8.518, 8.518, 0.0]], "the_16_nearest_atoms_from_the_guest_by_charge_Å": {"0": [["Al", -1.45, -1.43, -1.46], ["Al", -1.46, 1.51, 1.47], ["Al", 1.46, 1.51, -1.48], ["Al", 1.48, -1.48, 1.5], ["As", 2.83, -2.81, 0.01], ["As", 0.0, -2.81, 2.83], ["As", -2.84, -2.81, -0.01], ["As", -0.01, -2.81, -2.84], ["As", -2.83, 0.04, 2.82], ["As", 2.83, 0.01, 2.83], ["As", 2.83, 0.04, -2.84], ["As", -2.83, 0.01, -2.83], ["As", -2.84, 2.87, 0.0], ["As", 2.84, 2.87, -0.01], ["As", -0.01, 2.87, 2.84], ["As", 0.0, 2.87, -2.85]], "-1": [["Al", -1.37, -1.4, -1.37], ["Al", 1.39, 1.36, -1.39], ["Al", -1.39, 1.36, 1.39], ["Al", 1.37, -1.4, 1.38], ["As", 0.02, 2.82, -2.84], ["As", -2.84, 2.82, 0.02], ["As", -2.83, -0.04, -2.83], ["As", 2.84, 2.82, -0.01], ["As", -0.01, 2.82, 2.84], ["As", 2.83, -0.03, 2.84], ["As", -0.01, -2.85, -2.84], ["As", 2.84, -2.85, 0.01], ["As", 2.85, -0.01, -2.85], ["As", -2.85, -0.01, 2.85], ["As", 0.01, -2.85, 2.84], ["As", -2.84, -2.85, -0.01]]}}}, "notes": {"on all the methods": ["Charges from +1 to −1 were calculated, in a supercell of 54 atoms whose images lie 12.0 Å apart. There, at one mean-value k-point, away from Γ, VASP relaxed 21 defect structures with PBEsol, and then, with r²SCAN, the best at each charge that the defect held. A relaxation stops, often at its first step in the second functional, once it is predicted to gain under 4 meV more in the first or 8 meV in the second (16 after its first step), and that gain is counted. One that runs out of steps may have up to 50 meV left. The size correction (after Kumagai and Oba) uses a static permittivity of 10.3. Of the structures in PBEsol, 12 began from random distortions, at charges of +1, 0 and −1. Where PBEsol left other forms near the best there, the lowest few were relaxed in r²SCAN too. That stage found no clearly lower state that is counted.", "Only the nearest neighbours are listed, so longer bonds may be left out.", "Every value leaves out spin–orbit coupling, which in r²SCAN narrows the host's gap by 0.09 eV (5%).", "The host was relaxed with its symmetry kept. On a coarser k-mesh that both codes took, VASP's gap with the supercell's PAW files differs from our DFT code's in HSE06 by +0.011 eV (+0.5%), and in DD-RSH-CAM by +0.055 eV (+2.5%). The conduction-band bottom is set by our DFT code's gap, so depths below it from VASP's cells would change by as much against VASP's own.", "DD-RSH-CAM's share of exact exchange comes from the electronic permittivity in r²SCAN, and wasn't made self-consistent. Fitted to the screening in the random-phase approximation on r²SCAN's bands, its inverse range is 1.19 Å⁻¹.", "The search can still miss a lower structure. In 91 settled defects of a random sample, twelve further random starting structures at each charge that they held lowered the least energy at some Fermi level by over 0.1 eV in 11, in r²SCAN's first supercell. The median of those falls was 0.4 eV (17% of the gap), and the largest 1.9 eV. Counting unstable charges too, 27 of 424 states fell by over 0.1 eV. This record's values include no such further random structures.", "To scale any error here, 0.1 eV is 4.8% of this crystal's gap in HSE06. The tests and other runs of ours that the methods' notes cite mostly used earlier builds of the programs."], "on r²SCAN": ["Aligned by the mean electrostatic potential, HSE06's valence-band top lies 0.24 eV below r²SCAN's, and its conduction-band bottom 0.05 eV above r²SCAN's, whose gap is 1.81 eV with the supercell's settings. Unless it is said below, a deep level stays put while those edges move, so its depth changes by that edge's shift.", "With r²SCAN, VASP also relaxed the states that are stable or nearly so in a larger supercell, of 128 atoms whose images lie 16.1 Å apart, and corrected them likewise. That changed their energies by 0.00 eV at +1, +0.08 eV at 0, −0.19 eV at 0 with the hole trapped and 0.00 eV at −1. The results include those changes, while the structures are the first cell's. Any other charge takes the change of the nearest one that was repeated without a trapped carrier. Counting from the valence-band top, the first cell alone gave (0/−1) at 0.62 eV.", "At the level (0/−1) the hole is localised on a single Si (one with 4 Al neighbours), though it is at the point of spreading. Its energy is taken from the orbital that it empties, in the distorted cell with that orbital filled, since r²SCAN would spread it out, and moves with the valence-band top from r²SCAN to HSE06. It isn't known whether the defect can turn positive, since no starting structure put a second hole into the first one's distortion.", "At a charge of −1, it has 4 Al at 2.39 Å, where As had 4 Al at 2.46 Å. At a charge of 0 the defect has the localised hole. 31% of its orbital is on one Si, with 24% in all on two As and 16% in all on two Al nearby. The Si's 4 bonds to Al, of 2.39 Å, lengthen by between 0.11 and 0.18 Å.", "The following capture's numbers are only for information, and aren't settled, since the carrier is loosely trapped, and in an earlier test in GaN such a one's emission came out 0.8 eV too low, or 23% of its gap. At a charge of 0 the defect can capture an electron from the conduction-band bottom, which frees 1.52 eV. Its luminescence isn't settled, since its relaxation energy depends too much on the supercell, so these numbers are only for information. The atoms then move, by 1.8 amu^½ Å in mass-weighted distance, and give 0.23 eV to phonons, so the emission peaks at 1.29 eV. That relaxation includes its change of −0.48 eV from the first supercell to the larger one in r²SCAN, since that cell changed the two charges' energies unequally. Of the first supercell's 0.71 eV, 0.05 eV is the correction for the cell's size, mostly for the ions' polarisation beyond it. The motion and its forces are only those within the cell. By the forces that set off that motion, the phonons' mean energy is 42 meV, and so the Huang–Rhys factor is 5.6. That makes the band 0.23 eV wide at half its height in the cold, and 0.28 eV at 300 K. The two states' parabolas cross 1.8 eV up, which is the classical barrier to capture without light. Any error in HSE06's gap passes into these energies.", "With the Fermi level less than 0.23 eV below the conduction-band bottom its energy is below zero, so it would form until it had pushed the Fermi level back.", "At a charge of +1, where it isn't stable, the last carriers may be the band's own, which only so small a cell holds near the defect. In GaN, two holes that spread as far over their neighbours as this one still came out about 0.2 eV too deep, or 6% of its gap, in the larger supercell.", "The chemical potentials rest on energies at 0 K in r²SCAN, by our DFT code, of the elements, the host and any competing phases, each relaxed within its symmetry and searched for lower magnetic states in small cells. Those phases were picked from lists of known and predicted crystals by earlier calculations and learned potentials' estimates, so one may have been missed. Unmeasured cells that seem to be only the host with a little of the guest weren't counted."], "on HSE06": ["Our DFT code then relaxed the perfect cell and five of the defect's structures in HSE06, on the same lattice. The perfect cell's atoms hardly moved. The valence-band top is the perfect cell's highest level, moved by HSE06's step from its k-point to the true top, and the gap of 2.1 eV is HSE06's by our DFT code.", "At each structure's end our DFT code searched for a lower electronic state, with the net spin free. The atoms were held in that search, so it can miss a state that is lower only once they have moved. For the states that count it found none more than 0.03 eV lower.", "With r²SCAN, VASP also relaxed the states that are stable or nearly so in a larger supercell, of 128 atoms whose images lie 16.1 Å apart, and corrected them likewise. That changed their energies by 0.00 eV at +1, −0.19 eV at 0 and 0.00 eV at −1. HSE06 wasn't run in that cell, and its energies at those charges are given the same changes. Any other charge takes the change of the nearest one that was repeated without a trapped carrier. Where its own hole is spread and not trapped, that state takes the change of the one without it.", "As the Fermi level rises through the gap, the defect's charge goes from 0 to −1. (0/−1) lies 0.69 eV above the valence-band top and 1.40 eV below the conduction-band bottom. No positive state was found to be stable in the gap (but no starting structure put a second hole into the first one's distortion).", "Counting from the valence-band top, the study from r²SCAN's energies, in the same gap, has (0/−1) at 0.57 eV. That study's energy at a charge of 0 isn't plain r²SCAN's, whose self-interaction tends to spread a carrier. The trapped hole's energy is taken from its orbital, as calculated in the same structure without that carrier.", "At a charge of −1, it has 4 Al at 2.39 Å, where As had 4 Al at 2.46 Å. At a charge of 0, with one unpaired electron, it has 4 Al at 2.42 to 2.49 Å, where As had 4 Al at 2.46 Å.", "The defect's own relaxation in HSE06 gained 0.04 eV at +1, 0.03 eV at 0 and 0.00 eV at −1. With self-interaction taken out, the study in r²SCAN traps a hole 0.57 eV from the valence-band top, at a charge of 0. Methods can differ by half an eV or more on such a carrier, even on one structure.", "At a charge of 0 the defect can capture an electron from the conduction-band bottom, which frees 1.40 eV. The atoms then move, by 1.6 amu^½ Å in mass-weighted distance, and give 0.29 eV to phonons, so the emission peaks at 1.11 eV. Of that relaxation, 0.06 eV is the correction for the cell's size, mostly for the ions' polarisation beyond it. The motion and its forces are only those within the cell. By the forces that set off that motion, the phonons' mean energy is 42 meV, and so the Huang–Rhys factor is 6.9. That makes the band 0.26 eV wide at half its height in the cold, and 0.32 eV at 300 K. The two states' parabolas cross 1.1 eV up, which is the classical barrier to capture without light. Any error in HSE06's gap passes into these energies. Stiff modes rule the phonons' mean energy, so the Huang–Rhys factor is a lower bound. This hybrid's light, as it's calculated here, wasn't checked against measurement."], "on DD-RSH-CAM": ["Our DFT code then relaxed the perfect cell and five of the defect's structures in DD-RSH-CAM, on the same lattice. The perfect cell's atoms hardly moved. The valence-band top is the perfect cell's highest level, moved by DD-RSH-CAM's step from its k-point to the true top, and the gap of 2.2 eV is DD-RSH-CAM's by our DFT code. DD-RSH-CAM's share of exact exchange falls from 100% at short range to 12% at long range, which is the inverse of the crystal's electronic permittivity, and is half way between at 0.4 Å.", "At each structure's end our DFT code searched for a lower electronic state, with the net spin free. The atoms were held in that search, so it can miss a state that is lower only once they have moved. For the states that count it found none more than 0.03 eV lower.", "With r²SCAN, VASP also relaxed the states that are stable or nearly so in a larger supercell, of 128 atoms whose images lie 16.1 Å apart, and corrected them likewise. That changed their energies by 0.00 eV at +1, −0.19 eV at 0 and 0.00 eV at −1. DD-RSH-CAM wasn't run in that cell, and its energies at those charges are given the same changes. Any other charge takes the change of the nearest one that was repeated without a trapped carrier. Where its own hole is spread and not trapped, that state takes the change of the one without it.", "As the Fermi level rises through the gap, the defect's charge goes from 0 to −1. (0/−1) lies 0.79 eV above the valence-band top and 1.44 eV below the conduction-band bottom. No positive state was found to be stable in the gap (but no starting structure put a second hole into the first one's distortion).", "Counting from the valence-band top, the study from r²SCAN's energies, in HSE06's gap of 2.1 eV, has (0/−1) at 0.57 eV. That puts (0/−1) 1.52 eV below HSE06's conduction-band bottom. That study's energy at a charge of 0 isn't plain r²SCAN's, whose self-interaction tends to spread a carrier. The trapped hole's energy is taken from its orbital, as calculated in the same structure without that carrier.", "At a charge of −1, it has 4 Al at 2.39 Å, where As had 4 Al at 2.46 Å. At a charge of 0, with one unpaired electron, it has 4 Al at 2.42 to 2.49 Å, where As had 4 Al at 2.46 Å.", "The defect's own relaxation in DD-RSH-CAM gained 0.04 eV at +1, 0.03 eV at 0 and 0.00 eV at −1. With self-interaction taken out, the study in r²SCAN traps a hole 0.57 eV from the valence-band top, at a charge of 0. Methods can differ by half an eV or more on such a carrier, even on one structure.", "At a charge of 0 the defect can capture an electron from the conduction-band bottom, which frees 1.44 eV. The atoms then move, by 1.6 amu^½ Å in mass-weighted distance, and give 0.28 eV to phonons, so the emission peaks at 1.16 eV. Of that relaxation, 0.06 eV is the correction for the cell's size, mostly for the ions' polarisation beyond it. The motion and its forces are only those within the cell. By the forces that set off that motion, the phonons' mean energy is 43 meV, and so the Huang–Rhys factor is 6.6. That makes the band 0.26 eV wide at half its height in the cold, and 0.31 eV at 300 K. The two states' parabolas cross 1.2 eV up, which is the classical barrier to capture without light. Any error in DD-RSH-CAM's gap passes into these energies. Stiff modes rule the phonons' mean energy, so the Huang–Rhys factor is a lower bound. This hybrid's light, as it's calculated here, wasn't checked against measurement."]}, "run_times": ["HSE06 single point, with a search for lower states, in our DFT code, 2 runs (54 atoms): 46 to 133 s each on 8 vCPUs (AMD EPYC).", "HSE06 relaxation, with a search for lower states, in our DFT code, 6 runs (54 atoms): 56 to 819 s each on 8 vCPUs (AMD EPYC, Intel Xeon).", "HSE06 band edges of the host in our DFT code (2 atoms): 4 s on 16 vCPUs (AMD EPYC).", "DD-RSH-CAM single point, with a search for lower states, in our DFT code, 2 runs (54 atoms): 79 to 137 s each on 8 vCPUs (AMD EPYC).", "DD-RSH-CAM relaxation, with a search for lower states, in our DFT code, 6 runs (54 atoms): 70 to 825 s each on 8 vCPUs (AMD EPYC, Intel Xeon).", "DD-RSH-CAM band edges of the host in our DFT code (2 atoms): 8 s on 16 vCPUs (AMD EPYC).", "HSE06 single point of a reference in our DFT code, 2 runs (2 atoms): 7 to 28 s each on 8 vCPUs (AMD EPYC).", "r²SCAN single point, with a search for lower states, in our DFT code, 3 runs (54 atoms): 31 to 70 s each on 8 vCPUs (AMD EPYC, Intel Xeon).", "r²SCAN single point of a reference in our DFT code, 2 runs (2 atoms): 2 to 5 s each on 8 vCPUs (AMD EPYC)."]}